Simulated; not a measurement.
{"formula": "AgBi3O2(PO4)2", "space_group": "P1", "property": "point defect", "of": {"defect": "Bi vacancy", "site": ["Bi", "1a", 0.18, 0.5857, 0.072]}, "method": {"name": "r²SCAN supercell at one k-point, searched from several starting structures in PBEsol, corrected for its size, and set against HSE06's band edges", "program": "VASP 6.6.1, with our DFT code for the band edges and the permittivity, and pydefect 0.10.1 for the correction", "known_error": "This sort of defect wasn't checked systematically, but donors' levels deeper than 0.1 eV were 0.4 eV from measured ones on average, and anion vacancies' 0.6 eV, and localised holes were up to 0.8 eV too deep; formation energies were 0.5 eV off for Schottky and Frenkel pairs, nearly all in halides, and a like calculation of neutral oxygen vacancies was 0.8 eV off."}, "notes": ["The remaining notes are on the crystal's structure and ground state.", "r²SCAN puts Cu's and Ag's filled d levels too high, so such a compound's gap is typically 0.8 to 1.5 eV too narrow, and can close.", "With spin–orbit coupling a gap in r²SCAN is usually too narrow, so it needn't be nearer the real one than the gap without."], "caution": "Some of these results are doubtful; see the notes after them.", "structure": {"cell": {"a": 5.673, "b": 6.636, "c": 6.885, "alpha": 105.64, "beta": 109.56, "gamma": 99.34}, "sites": [["Ag", "1a", 0, 0, 0], ["Bi", "1a", 0.18, 0.5857, 0.072], ["Bi", "1a", 0.4304, 0.1922, 0.7336], ["Bi", "1a", 0.7499, 0.4104, 0.327], ["P", "1a", 0.3911, 0.6506, 0.6555], ["P", "1a", 0.8098, 0.9665, 0.4295], ["O", "1a", 0.2112, 0.6411, 0.4251], ["O", "1a", 0.2132, 0.5123, 0.7303], ["O", "1a", 0.3527, 0.3189, 0.064], ["O", "1a", 0.5036, 0.8876, 0.8157], ["O", "1a", 0.5965, 0.0818, 0.4408], ["O", "1a", 0.6054, 0.5406, 0.6436], ["O", "1a", 0.6696, 0.7254, 0.2754], ["O", "1a", 0.8249, 0.3502, 0.0138], ["O", "1a", 0.9751, 0.0839, 0.3334], ["O", "1a", 0.9912, 0.9746, 0.6555]], "relaxed_in": "r²SCAN", "starting_structure": "a guess, made by putting other elements into another crystal's structure, and relaxing or resizing it with learned potentials"}, "values": {"host_band_gap_eV": 3.72, "stable_charges": null, "transition_levels": [{"charges": "-1/-2", "above_valence_band_eV": null, "below_conduction_band_eV": null}, {"charges": "-2/-3", "above_valence_band_eV": 1.59, "below_conduction_band_eV": 2.13, "kind": "hole localised at the defect"}], "formation_energy_with_fermi_level_at_valence_band_top_eV": {"+1": 2.56, "-1": null, "-2": 4.5, "-3": 6.09}, "formation_energy_with_fermi_level_in_mid_gap_eV": 0.51, "growth_for_these_energies": {"chemical_potentials_from_elements_at_0_K_eV": {"Bi": -2.5}, "in_equilibrium_with": ["elemental Ag", "solid AgBi₆O₄(PO₄)₄ (structure by analogy)", "solid Bi₃O₃(PO₄) (structure by analogy)", "solid BiPO₄ from the Materials Project"]}, "unpaired_electrons": {"-2": 1, "-3": 0}, "capture_of_a_carrier": {"charge_before": -2, "captures": "electron", "zero_phonon_line_eV": 2.13, "relaxation_energy_eV": 0.93, "mean_phonon_energy_meV": 58, "huang_rhys_factor": null, "classical_barrier_to_nonradiative_capture_eV": 0.39, "emission_peak_if_radiative_eV": 1.2, "emission_width_at_300_K_eV": 0.61}}, "ground_state": {"method": "r²SCAN", "program": "our DFT code", "energy_above_hull_meV_per_atom": 5, "magnetic_order": "none"}, "notes_on_the_results": {"notes": ["Charges from +1 to −3 were calculated, in a supercell of 80 atoms whose images lie 10.8 Å apart. There, at one mean-value k-point, away from Γ, VASP relaxed 41 defect structures with PBEsol, and then, with r²SCAN, the best at each charge that the defect held. A relaxation stops, often at its first step in the second functional, once it is predicted to gain under 4 meV more in the first or 8 meV in the second, and that gain is counted. One that runs out of steps may have up to 50 meV left. The size correction (after Kumagai and Oba) uses a static permittivity of 17 to 32 by axis. Of three sites it is on the one that is lowest at a charge of −3, by 0.18 and 0.48 eV in PBEsol. Its other charges were started only there, and on another site its levels may differ.", "Aligned by the mean electrostatic potential, HSE06's valence-band top lies 0.85 eV below r²SCAN's, and its conduction-band bottom 0.29 eV above r²SCAN's, whose gap is 2.58 eV with the supercell's settings. These values leave out spin–orbit coupling, which narrows the ground state's gap by 0.46 eV. Unless it is said below, a deep level stays put while those edges move, so its depth changes by that edge's shift.", "The level (−1/−2) isn't given: a further hole may well be held like the one before it, but this method can't show how deeply. At the level (−2/−3) the hole is localised on a single Ag (one with 4 O neighbours). Its energy is taken from the orbital that it empties, in the distorted cell with that orbital filled, since r²SCAN would spread it out, and moves with the valence-band top from r²SCAN to HSE06.", "At a charge of −3, its 5 nearest O (at first 2.16 to 2.53 Å away) move by up to 0.5 Å outwards. At a charge of +1, with two unpaired electrons and 93% of the atoms' spin on two O, one O atom nearby moves 1.3 Å, and then has 1 O at 1.23 Å, while one other O atom moves 0.8 Å towards the site. At a charge of −2 the defect has the localised hole. 72% of its orbital is on one Ag. The Ag's 4 bonds to O, of 2.26 to 2.57 Å, shorten by between 0.13 and 0.29 Å. The Ag moves 0.42 Å relative to those neighbours.", "By these energies the crystal can't form from O₂ at 1000 K and 1 bar (−1.10 eV for O), so, of the growths that its competing phases allow, the one that needs the least of that gas is taken, whether or not it is the best. These energies put the crystal 5 meV per atom above its competing phases of other formulas, which is within the functional's error, so it is taken as level with them, which narrows the chemical potentials' range or fixes them.", "At a charge of −2 the defect can capture an electron from the conduction-band bottom, which frees 2.13 eV. The atoms then move, by 5.4 amu^½ Å in mass-weighted distance, and give 0.93 eV to phonons, so the emission peaks at 1.20 eV. Of that relaxation, 0.29 eV is the correction for the cell's size, mostly for the ions' polarisation beyond it. The motion and its forces are only those within the cell. By the forces that set off that motion, the phonons' mean energy is 58 meV, and so the Huang–Rhys factor is 16. That makes the band 0.55 eV wide at half its height in the cold, and 0.61 eV at 300 K. The two states' parabolas cross 0.39 eV up, which is the classical barrier to capture without light. Any error in HSE06's gap passes into these energies. Stiff modes rule the phonons' mean energy, and far softer ones the atoms' motion, so that Huang–Rhys factor can't be trusted. The electron is taken from its band's edge, though by this method it first traps itself in this crystal, by 0.75 eV, which would lower the zero-phonon line by as much. In our tests in GaN, this method's emission peaks were 0.15 to 0.9 eV too low.", "At a charge of +1 at least one starting structure didn't settle, or rearranged the whole cell, and is left out. At a charge of −1 or above, the vacancy's holes can bond the anions around it in many ways. So further starting structures brought those anions together, or moved one towards the empty site. The most promising new structures, if any, were also relaxed in r²SCAN, and count where it finds them clearly lower. A still lower one isn't ruled out.", "These further numbers aren't settled. A state at a charge of −1 isn't counted, since this method can't put a further, loosely held hole on the same footing as the trapped first one. If it is counted, then by r²SCAN's own states, at +1, 0, −1, −2 and −3, without the trapped one, the metastable (−1/−2) lies 0.14 eV above the valence-band top, and (+1/−2) lies 0.79 eV above the valence-band top. A carrier in a wide orbital is counted from its band edge there, and moves with it from r²SCAN to HSE06. The energy of so spread a hole depends on the cell. At its one k-point, the perfect crystal's highest filled level lies 0.09 eV below the valence-band top.", "With the Fermi level at the conduction-band bottom, Ag on Bi's site and a distant vacancy of Ag together cost 1.7 eV less, so there this vacancy may turn into such a pair. By this method a hole also traps itself in the perfect crystal, by 0.95 eV, so no more than the rest of its depth binds it to the defect. Whether a charge more positive than −1 is stable isn't known, since that turns on an energy that this method can't give.", "These numbers aren't settled, and are only for information. The charges that came out stable are +1, −2 and −3. With the Fermi level at the valence-band top, the formation energy came out at 3.86 eV at a charge of 0 and 4.29 eV or less at −1. A bound isn't a run's energy, but that of the next charge with a weakly bound carrier added. Counted from the valence-band top, the runs put the level (+1/−2) at 0.65 eV.", "With the Fermi level less than 1.69 eV below the conduction-band bottom its energy is below zero, so it would form until it had pushed the Fermi level back.", "The size correction reaches 1.6 eV, so the energy at a charge of −3 is less sure. Each charge's spin was chosen at a k-point that splits degenerate levels, and in PBEsol unless another came close there, so a higher one may be the true one. Only the nearest neighbours are listed, so longer bonds may be left out. In such a compound of Bi, HSE06's gap may be too wide as well as too narrow, and the levels' depths err with it. The edges' error also passes into the formation energies of charged states, and of those with a shallow or localised carrier."]}, "run_times": {"this_property": ["Our DFT code, r²SCAN single point (16 atoms, 48 k-points): 19 s on 4 vCPUs (AMD EPYC).", "Our DFT code, HSE06 single point with band energies (16 atoms, 48 k-points, bands at 3 k-points): 3.0 min on 16 vCPUs (AMD EPYC).", "Our DFT code, r²SCAN single point with band energies (16 atoms, 100 k-points, bands at 4 k-points): 12 s on 16 vCPUs (AMD EPYC).", "Our DFT code, r²SCAN DFPT Γ-point phonons, permittivity and Born charges with their ground state (16 atoms, 80 k-points, further k-points of its own for the field's response): 92 s on 16 vCPUs (AMD EPYC).", "pydefect, finite-size charge corrections, 55 runs: 2 to 6 s each on 4 vCPUs (AMD EPYC), summing to 2.6 min.", "Its runs, timed or not, include those on the perfect crystal, and any on an element, but not those behind its hull of competing phases."]}}